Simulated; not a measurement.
{"formula": "Li4Ga3Si3O12Br", "space_group": "P-43n", "property": "infrared spectrum", "method": {"name": "r²SCAN, from the harmonic vibrations at Γ and the Born charges", "program": "dft", "known_error": "In our tests of r²SCAN on 200 measured infrared and Raman lines of 41 crystals, half of the frequencies were within 1.6% and nine in ten within 7%, soft ones worst, but no intensity was compared with a measurement."}, "notes": ["By symmetry, the optical modes are 4A1 + 10E, seen in Raman spectra alone; 18T2, seen in both Raman and infrared spectra; and 6A2 + 17T1, seen in neither.", "Only a few kinds of bond are examined in naming a mode's motion, so it may also stretch others.", "The lines are at their harmonic, transverse frequencies. Stability away from Γ wasn't calculated. Intensities are areas, averaged over directions and for a mole of the formula as it's written. A relative one has the largest as 100, and is null where symmetry forbids the line. Only the main shares of the kinetic energy are given.", "The remaining notes are on the crystal's structure and ground state.", "The gap in r²SCAN is typically 20 to 30% too narrow, by our tests."], "values": {"infrared_active_lines": 18, "strongest_line_cm-1": 909, "its_intensity_km_per_mol": 4266, "total_intensity_km_per_mol": 12957, "highest_polar_longitudinal_frequency_cm-1": 1010, "lines": [{"frequency_cm-1": 70, "symmetry": "T1", "relative_intensity": null, "raman_active": false, "kinetic_energy": "Br 95%"}, {"frequency_cm-1": 79, "symmetry": "T2", "relative_intensity": 0, "raman_active": true, "kinetic_energy": "Br 80%"}, {"frequency_cm-1": 103, "symmetry": "T2", "relative_intensity": 0, "raman_active": true, "kinetic_energy": "Ga 46%, O 37%"}, {"frequency_cm-1": 118, "symmetry": "T1", "relative_intensity": null, "raman_active": false, "kinetic_energy": "Ga 57%, O 36%"}, {"frequency_cm-1": 133, "symmetry": "A2", "relative_intensity": null, "raman_active": false, "kinetic_energy": "Ga 64%, Si 18%, O 18%"}, {"frequency_cm-1": 147, "symmetry": "E", "relative_intensity": null, "raman_active": true, "kinetic_energy": "Ga 53%, O 38%"}, {"frequency_cm-1": 148, "symmetry": "T2", "relative_intensity": 0, "raman_active": true, "kinetic_energy": "Ga 62%, O 26%"}, {"frequency_cm-1": 150, "symmetry": "T1", "relative_intensity": null, "raman_active": false, "kinetic_energy": "O 48%, Ga 38%"}, {"frequency_cm-1": 168, "symmetry": "T1", "relative_intensity": null, "raman_active": false, "kinetic_energy": "O 53%, Ga 25%"}, {"frequency_cm-1": 173, "symmetry": "T2", "relative_intensity": 0, "raman_active": true, "kinetic_energy": "O 81%"}, {"frequency_cm-1": 203, "symmetry": "T1", "relative_intensity": null, "raman_active": false, "kinetic_energy": "O 74%, Si 20%", "motion": "shifts SiO₄ groups"}, {"frequency_cm-1": 234, "symmetry": "T2", "relative_intensity": 5, "raman_active": true, "kinetic_energy": "O 64%, Ga 28%"}, {"frequency_cm-1": 252, "symmetry": "T1", "relative_intensity": null, "raman_active": false, "kinetic_energy": "O 65%, Li 23%"}, {"frequency_cm-1": 258, "symmetry": "T2", "relative_intensity": 0, "raman_active": true, "kinetic_energy": "Li 52%, O 30%"}, {"frequency_cm-1": 268, "symmetry": "E", "relative_intensity": null, "raman_active": true, "kinetic_energy": "O 74%, Si 18%", "motion": "shifts SiO₄ groups"}, {"frequency_cm-1": 270, "symmetry": "A1", "relative_intensity": null, "raman_active": true, "kinetic_energy": "O 74%, Li 26%"}, {"frequency_cm-1": 279, "symmetry": "A2", "relative_intensity": null, "raman_active": false, "kinetic_energy": "O 57%, Li 26%"}, {"frequency_cm-1": 289, "symmetry": "T1", "relative_intensity": null, "raman_active": false, "kinetic_energy": "O 42%, Li 40%"}, {"frequency_cm-1": 292, "symmetry": "T2", "relative_intensity": 21, "raman_active": true, "kinetic_energy": "O 51%, Li 31%"}, {"frequency_cm-1": 304, "symmetry": "T1", "relative_intensity": null, "raman_active": false, "kinetic_energy": "O 58%, Li 25%, Si 16%"}, {"frequency_cm-1": 321, "symmetry": "E", "relative_intensity": null, "raman_active": true, "kinetic_energy": "O 63%, Li 24%"}, {"frequency_cm-1": 328, "symmetry": "T2", "relative_intensity": 2, "raman_active": true, "kinetic_energy": "O 37%, Li 26%, Ga 23%"}, {"frequency_cm-1": 328, "symmetry": "T1", "relative_intensity": null, "raman_active": false, "kinetic_energy": "Li 49%, O 34%"}, {"frequency_cm-1": 353, "symmetry": "A1", "relative_intensity": null, "raman_active": true, "kinetic_energy": "Li 71%, O 29%"}, {"frequency_cm-1": 356, "symmetry": "E", "relative_intensity": null, "raman_active": true, "kinetic_energy": "Li 73%, O 20%"}, {"frequency_cm-1": 357, "symmetry": "T2", "relative_intensity": 19, "raman_active": true, "kinetic_energy": "Li 62%, O 19%"}, {"frequency_cm-1": 377, "symmetry": "T2", "relative_intensity": 21, "raman_active": true, "kinetic_energy": "O 39%, Li 33%, Si 20%"}, {"frequency_cm-1": 395, "symmetry": "A2", "relative_intensity": null, "raman_active": false, "kinetic_energy": "Li 73%, O 19%"}, {"frequency_cm-1": 402, "symmetry": "E", "relative_intensity": null, "raman_active": true, "kinetic_energy": "Li 76%, O 16%"}, {"frequency_cm-1": 409, "symmetry": "T1", "relative_intensity": null, "raman_active": false, "kinetic_energy": "Li 74%"}, {"frequency_cm-1": 419, "symmetry": "T2", "relative_intensity": 11, "raman_active": true, "kinetic_energy": "Li 62%, O 25%"}, {"frequency_cm-1": 432, "symmetry": "T1", "relative_intensity": null, "raman_active": false, "kinetic_energy": "Li 63%, O 26%"}, {"frequency_cm-1": 470, "symmetry": "T2", "relative_intensity": 12, "raman_active": true, "kinetic_energy": "O 47%, Si 35%", "motion": "bends SiO₄ groups"}, {"frequency_cm-1": 511, "symmetry": "E", "relative_intensity": null, "raman_active": true, "kinetic_energy": "O 58%, Si 26%", "motion": "bends SiO₄ groups"}, {"frequency_cm-1": 512, "symmetry": "A2", "relative_intensity": null, "raman_active": false, "kinetic_energy": "O 68%, Si 24%", "motion": "bends SiO₄ groups"}, {"frequency_cm-1": 529, "symmetry": "T1", "relative_intensity": null, "raman_active": false, "kinetic_energy": "O 81%, Ga 18%", "motion": "stretches Ga–O"}, {"frequency_cm-1": 541, "symmetry": "E", "relative_intensity": null, "raman_active": true, "kinetic_energy": "O 86%"}, {"frequency_cm-1": 544, "symmetry": "A1", "relative_intensity": null, "raman_active": true, "kinetic_energy": "O 97%"}, {"frequency_cm-1": 595, "symmetry": "T2", "relative_intensity": 13, "raman_active": true, "kinetic_energy": "O 78%", "motion": "bends SiO₄ groups"}, {"frequency_cm-1": 601, "symmetry": "E", "relative_intensity": null, "raman_active": true, "kinetic_energy": "O 84%", "motion": "bends SiO₄ groups"}, {"frequency_cm-1": 623, "symmetry": "A2", "relative_intensity": null, "raman_active": false, "kinetic_energy": "O 80%", "motion": "bends SiO₄ groups"}, {"frequency_cm-1": 635, "symmetry": "T1", "relative_intensity": null, "raman_active": false, "kinetic_energy": "O 74%, Si 23%", "motion": "bends SiO₄ groups"}, {"frequency_cm-1": 652, "symmetry": "T2", "relative_intensity": 15, "raman_active": true, "kinetic_energy": "O 68%, Si 20%", "motion": "bends SiO₄ groups"}, {"frequency_cm-1": 662, "symmetry": "T2", "relative_intensity": 15, "raman_active": true, "kinetic_energy": "O 73%", "motion": "bends SiO₄ groups"}, {"frequency_cm-1": 664, "symmetry": "T1", "relative_intensity": null, "raman_active": false, "kinetic_energy": "O 73%", "motion": "bends SiO₄ groups"}, {"frequency_cm-1": 903, "symmetry": "A1", "relative_intensity": null, "raman_active": true, "kinetic_energy": "O 100%", "motion": "stretches Si–O symmetrically"}, {"frequency_cm-1": 906, "symmetry": "T1", "relative_intensity": null, "raman_active": false, "kinetic_energy": "O 93%", "motion": "stretches Si–O"}, {"frequency_cm-1": 909, "symmetry": "T2", "relative_intensity": 100, "raman_active": true, "kinetic_energy": "O 65%, Si 35%", "motion": "stretches Si–O antisymmetrically"}, {"frequency_cm-1": 910, "symmetry": "E", "relative_intensity": null, "raman_active": true, "kinetic_energy": "O 96%", "motion": "stretches Si–O symmetrically"}, {"frequency_cm-1": 910, "symmetry": "A2", "relative_intensity": null, "raman_active": false, "kinetic_energy": "O 59%, Si 41%", "motion": "stretches Si–O antisymmetrically"}, {"frequency_cm-1": 925, "symmetry": "T2", "relative_intensity": 58, "raman_active": true, "kinetic_energy": "O 61%, Si 39%", "motion": "stretches Si–O antisymmetrically"}, {"frequency_cm-1": 940, "symmetry": "T2", "relative_intensity": 10, "raman_active": true, "kinetic_energy": "O 61%, Si 39%", "motion": "stretches Si–O antisymmetrically"}, {"frequency_cm-1": 945, "symmetry": "T1", "relative_intensity": null, "raman_active": false, "kinetic_energy": "O 65%, Si 34%", "motion": "stretches Si–O antisymmetrically"}, {"frequency_cm-1": 997, "symmetry": "E", "relative_intensity": null, "raman_active": true, "kinetic_energy": "O 63%, Si 35%", "motion": "stretches Si–O antisymmetrically"}, {"frequency_cm-1": 1022, "symmetry": "T1", "relative_intensity": null, "raman_active": false, "kinetic_energy": "O 63%, Si 37%", "motion": "stretches Si–O antisymmetrically"}]}, "structure": {"cell": {"a": 8.551}, "sites": [["Li", "8e", 0.1785, 0.1785, 0.1785], ["Ga", "6c", 0.25, 0.5, 0], ["Si", "6d", 0.25, 0, 0.5], ["O", "24i", 0.0967, 0.3725, 0.6464], ["Br", "2a", 0, 0, 0]], "relaxed_in": "r²SCAN", "starting_structure": "a calculated one from the Materials Project"}, "ground_state": {"method": "r²SCAN", "program": "dft", "energy_above_hull_meV_per_atom": 0, "magnetic_order": "none"}, "notes_on_the_results": {"notes": ["The Born charges, as means over directions and each element's atoms, are 1.07 for Li, 2.72 for Ga, 3.03 for Si, −1.71 for O and −0.99 for Br. A line's dipole needn't follow from the mean Born charges, since their principal values run from −2.49 to −1.16 for O. A flat surface's strongest phonon polariton, at which the permittivity is −1, lies at 983 cm⁻¹, and most of its motion is that of lines of higher frequency than the one at 909 cm⁻¹."]}, "run_times": {"this_property": ["r²SCAN DFPT Γ-point phonons, permittivity and Born charges with their ground state (46 atoms, 3×3×3 k-mesh, further k-points of its own for the field's response): 88 s on 16 vCPUs (AMD EPYC)."]}}